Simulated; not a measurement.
{"formula": "BaSrAuN", "space_group": "Cmcm", "property": "refractive index and optical absorption", "method": {"name": "r²SCAN+rVV10 by independent particles, moved to HSE06's gap, without excitons, local fields, phonons or spin–orbit coupling", "program": "dft", "known_error": "In our tests on 54 crystals with direct gaps over 1.2 eV, it missed the refractive index measured below the gap by 3% on average, while Abbe numbers were about a quarter too high, and absorption near the edge was often only half the measured."}, "notes": ["If p, d or f levels of Au form a band edge, spin–orbit coupling mixes them, which can brighten a weak or forbidden transition, though not one that parity forbids, and can shrink the spread between polarisations.", "Coordinates of k are in the reciprocal axes of the conventional cell.", "The remaining notes are on the crystal's structure and ground state.", "The ground state's two gaps alone don't show whether spin–orbit coupling has inverted the bands."], "caution": "Some of these results are doubtful; see the notes after them.", "values": {"refractive_index_at_long_wavelengths": 4.33, "electronic_permittivity": 18.7, "refractive_index_at_589_nm": 3.1, "refractive_index_at_589_nm_by_polarisation": {"along a": 2.31, "along b": 3.97, "along c": 2.82}, "birefringence_at_long_wavelengths": 1.256, "birefringence_at_589_nm": 1.657, "abbe_number": null, "onset_of_direct_absorption_at_1_per_μm_eV": 0.24, "onset_above_band_gap_eV": 0.16, "onset_of_direct_absorption_at_10_per_μm_eV": 1.19, "direct_absorption_at_589_nm_per_μm": 51, "efficiency_of_an_ideal_solar_cell_0.5_μm_thick_by_direct_absorption_percent": 0.1}, "structure": {"cell": {"a": 3.85, "b": 19.541, "c": 5.303}, "sites": [["Ba", "4c", 0, 0.1005, 0.25], ["Sr", "4c", 0, 0.2846, 0.25], ["Au", "4c", 0, 0.457, 0.25], ["N", "4c", 0, 0.6966, 0.25]], "relaxed_in": "r²SCAN+rVV10", "starting_structure": "a calculated one, made by putting other elements into a structure from the Materials Project or the Crystallography Open Database and relaxing it with the learned potential PET-OMat"}, "ground_state": {"method": "r²SCAN+rVV10", "program": "dft", "energy_above_hull_meV_per_atom": 0, "magnetic_order": "none"}, "notes_on_the_results": {"notes": ["Every transition is moved down by 0.11 eV, which makes the least direct gap 0.09 eV, as in HSE06. That is also its band gap, to within 0.02 eV.", "The transition across r²SCAN+rVV10's least direct gap, at a point near k = (0.51, 0, 0.06), is weak: its Kane energy 2|p|²/m is 0.24 eV, as a mean over polarisations (0.00 along a, 0.73 along b and 0.00 along c). The first transition at that point whose mean Kane energy is 1 eV or more lies 0.69 eV higher.", "Some polarisation reaches 1 per μm at 0.11 eV, and at 0.85 eV all of them do, a spread of 0.74 eV. By axis, it is first reached at 0.32 eV along a, 0.11 eV along b and 0.85 eV along c. In between, the strongest absorption falls back to 1.7 per μm, at 0.36 eV.", "Up to 7 eV, the mean ε₂, smoothed, has peaks of 15 at 1.4 eV and 11 at 2.9 eV.", "Light of 589 nm lies above the direct gap, so the index there is the real part of a complex one, which we haven't tested and which can change fast with the wavelength. The mean index doesn't rise from 656 nm to 486, where it is 3.19 and 2.60, so it has no Abbe number.", "Sunlight (AM1.5G) offers 69.0 mA/cm² above the band gap of 0.08 eV, of which a film 500 nm thick on a mirror, with no reflection at its front, absorbs 67.7. With only the radiative loss of a perfect absorber with that gap, a film's efficiency would be 0.1%.", "Spin–orbit coupling, which is left out, widens the least direct gap by 0.09 eV, and may move the onsets by as much.", "Spin–orbit coupling may invert these bands, which would make this spectrum's edge false.", "The onsets share the error of HSE06's gap. In our tests on 27 semiconductors to which it gave under 1 eV, HSE06 missed the measured gap by 0.2 eV on average.", "The remaining notes are on the crystal's structure and ground state.", "In r²SCAN+rVV10, a gap as narrow as this crystal's is often half the real one, or less."]}, "run_times": {"this_property": ["HSE06 single point with band energies, 6 runs (8 atoms, 100 k-points): from 26 s (bands at 5 k-points) to 68 s (bands at 13 k-points) on 16 vCPUs, summing to 3.6 min.", "r²SCAN+rVV10 single point with independent-particle optics, 2 runs (8 atoms, 189 k-points): 25 s (1 k-point for the optics, 31 empty bands) and 8.4 min (57 empty bands) on 4 vCPUs (AMD EPYC).", "Together these used 94 vCPU-minutes."]}}